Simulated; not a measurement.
{"material": "amorphous SiO₂/largely crystalline HfO₂ with an oxide layer of 75% Be and 25% Sc", "family": "dipole layers between amorphous silica and largely crystalline hafnia", "design": {"dopant": "Sc", "codopant": "Be", "share": 75}, "added_cations_1e14_per_cm2": {"Be": 5.44, "Sc": 1.81}, "method": "Learned potentials made this structure. NEP89 quenched the two films, and PET-MAD relaxed them, and then, with every mass set to 25 u, melted the middle of the stack at 5000 K, held it at 3200 K for 4.5 ps, cooled it to 1400 K in 9 ps and then to 100 K, and relaxed it. r²SCAN at 500 eV (PAW, Γ point, dipole correction) then relaxed it for up to 12 steps, towards 0.12 eV/Å. Atoms tagged 0 stayed where the potentials put them, and those tagged 2 moved as one body. The undoped stacks' and crystalline oxides' values were calculated beforehand in the DFT code, with the same PAW files. A threshold shift is the vacuum step of a blank, which is the same stack with a layer of HfO₂, less this stack's.", "check_against_measurements": "This method missed its check: for six elements, differences between mean shifts were 0.32 V off, where 0.25 was allowed and predicting no change gives 0.44. That supports a large change's direction, and not its size. The other quantities are unchecked. No measured shift was compared for Be. Measured with Sc alone, in other stacks: −0.05 V for a whole film of its oxide, with fixed charge taken out (Adachi et al., ECS Transactions 11(4), 157, 2007).", "limits": "There is no silicon channel, gate metal or fixed charge, and the layer was put at the interface by hand. The potentials have no explicit long-range electrostatics. PET-MAD's energies favour large dipoles more than r²SCAN's do, so it probably exaggerates differences between layers. The slab's free faces can set its gap. The melt's height is fixed by an assumed volume for each oxide, which the added thickness mostly repeats.", "note": "This is one small glass. Its step scatters from glass to glass by 0.6 to 1.2 V, depending on the layer, so only the mean of many is a prediction. A state's shares are as the DFT code divides it among the atoms, and another division would give other shares.", "zero_of_the_shifts": "The blank only adds HfO₂ to HfO₂, which should shift nothing, yet its vacuum step lies 0.26 ± 0.05 V from that of the stack with no layer, for an unknown cause. So the zero of these shifts is unsure by about that much, and those from the blank were mostly more negative than the measured ones.", "threshold_shift_of_all_cells_V": {"mean": 0.051, "standard_error": 0.065, "cells": 128, "mean_from_the_stack_with_no_layer": 0.316}, "r2SCAN": {"vacuum_step_hafnia_less_silica_eV": -1.84, "slab_gap_eV": 4.434, "highest_filled_state_shares": {"O": 0.92, "Si": 0.01, "Hf": 0.02, "Be": 0.02, "Sc": 0.03}, "lowest_empty_state_shares": {"O": 0.39, "Si": 0.0, "Hf": 0.49, "Be": 0.0, "Sc": 0.11}, "threshold_shift_V": 0.426, "largest_force_left_eV_per_angstrom": 0.108, "dopants": {"Be": {"effective_coordination_number": 3.01, "oxygen_bond_angstrom": 1.563, "share_of_its_oxygens_on_Si": 0.53, "share_of_its_oxygens_on_Hf": 0.4}, "Sc": {"effective_coordination_number": 4.5, "oxygen_bond_angstrom": 2.049, "share_of_its_oxygens_on_Si": 0.67, "share_of_its_oxygens_on_Hf": 0.44}}, "Si_O_Si_bridges": 40, "oxygens_on_one_Si": 16, "O_O_bonds": 0}, "structure_from_the_learned_potentials": {"cell_angstrom": [10.5, 10.5, 28.0], "elements": "O O O O O Si Si O Si Si Si O Si Si O O O Si O Si Si O O Si Si Si O O O O O Si O O O O O O O O Si O O O Si O O O O O O O O Si O O O Si Si O Si Si Si O Si O Si O O O O O Hf O O O Hf O Hf O O O O O O O Hf O O O Hf Hf O O O O Hf O O O O O O Hf Hf O Hf O Hf O O Hf O O Hf Hf O O Hf O Hf O Hf O Hf O Hf O O Hf O Hf O O Hf O O O O O O O Hf Hf Be O Be Be O Sc O Be O O O O O Be O Be Sc", "tags": "10101100000011110010110100110001001100111010000101011100101101001011011021122222121211221221222121211111111222211122211221121112221212122121121111111111111111111", "positions_angstrom": [[8.298, 5.764, 12.414], [6.463, 9.793, 5.323], [10.483, 4.195, 12.692], [7.145, 3.904, 5.704], [3.413, 0.9, 16.632], [9.498, 0.759, 9.154], [5.062, 9.721, 6.161], [4.737, 3.018, 6.247], [2.286, 0.317, 6.241], [1.471, 7.931, 7.51], [6.609, 5.971, 8.596], [3.157, 4.156, 7.977], [1.713, 6.852, 11.385], [9.709, 5.247, 11.786], [1.327, 8.242, 9.052], [0.125, 6.563, 11.5], [5.326, 6.929, 8.222], [5.747, 4.28, 6.439], [2.488, 6.533, 12.778], [3.699, 2.698, 7.437], [1.44, 9.523, 10.059], [5.08, 9.808, 15.488], [3.79, 0.089, 5.605], [3.639, 0.058, 15.242], [8.681, 3.822, 6.272], [6.807, 9.943, 8.59], [10.445, 10.194, 9.96], [5.535, 9.936, 12.51], [4.597, 8.189, 6.051], [6.177, 4.528, 7.989], [0.676, 4.201, 8.616], [3.482, 1.624, 9.97], [8.748, 3.639, 7.892], [8.982, 10.395, 5.384], [1.878, 8.522, 11.304], [6.814, 6.018, 10.175], [1.889, 9.407, 6.952], [8.011, 6.479, 7.875], [9.818, 2.194, 9.814], [7.86, 0.569, 9.174], [2.161, 4.331, 9.289], [4.516, 2.015, 8.656], [2.558, 3.812, 13.928], [9.978, 0.842, 7.6], [9.97, 1.032, 5.984], [5.452, 10.163, 7.7], [8.366, 7.775, 5.561], [2.496, 2.956, 10.14], [2.732, 6.909, 7.257], [2.542, 0.231, 9.803], [0.962, 0.732, 5.376], [10.232, 10.171, 13.56], [4.288, 1.47, 11.33], [0.055, 0.847, 14.584], [9.45, 2.54, 5.625], [2.49, 1.681, 7.114], [6.624, 7.743, 12.176], [7.912, 9.303, 5.902], [6.688, 9.28, 11.499], [6.289, 9.193, 9.938], [9.066, 6.73, 6.616], [6.856, 6.126, 11.78], [4.341, 6.862, 6.912], [4.889, 5.607, 6.007], [7.887, 0.797, 15.378], [9.337, 5.275, 5.934], [9.742, 3.672, 9.166], [2.578, 9.427, 14.88], [0.046, 7.358, 6.946], [2.279, 5.697, 10.237], [9.258, 4.641, 10.344], [7.828, 9.237, 7.536], [9.539, 9.368, 21.137], [1.497, 5.918, 18.655], [4.238, 3.989, 17.198], [0.152, 0.618, 20.858], [6.871, 7.618, 22.228], [5.72, 2.368, 22.667], [4.28, 2.366, 21.148], [2.911, 9.36, 22.61], [9.291, 9.416, 18.957], [0.467, 5.868, 22.673], [0.523, 0.314, 16.061], [5.72, 5.871, 22.667], [9.147, 1.67, 14.827], [9.709, 4.021, 17.308], [6.872, 4.119, 22.233], [2.91, 5.863, 22.621], [3.946, 9.359, 18.968], [0.153, 4.116, 20.861], [9.537, 2.368, 21.14], [2.556, 7.707, 18.552], [2.874, 0.616, 20.662], [5.4, 4.116, 20.851], [2.911, 2.358, 22.626], [1.328, 7.816, 16.86], [9.538, 5.868, 21.136], [1.368, 2.378, 18.484], [0.468, 2.365, 22.677], [6.46, 7.544, 16.807], [6.84, 2.51, 18.721], [5.835, 0.547, 17.773], [6.732, 5.879, 18.752], [5.572, 2.479, 17.174], [2.658, 7.424, 15.108], [3.685, 5.58, 15.398], [10.385, 9.321, 17.23], [5.401, 7.614, 20.842], [4.283, 5.864, 21.147], [2.877, 7.604, 20.662], [8.159, 2.372, 22.605], [7.963, 7.491, 18.487], [8.131, 9.842, 11.801], [4.022, 5.915, 18.919], [1.62, 7.613, 22.247], [1.618, 4.113, 22.253], [8.127, 4.118, 20.648], [9.342, 7.534, 16.961], [5.288, 5.794, 17.261], [8.127, 0.622, 20.648], [6.868, 0.619, 22.231], [1.712, 4.26, 16.745], [2.603, 0.798, 18.552], [8.159, 9.369, 22.598], [2.713, 4.105, 18.483], [8.435, 0.114, 16.809], [7.692, 0.558, 18.661], [2.875, 4.106, 20.669], [0.469, 9.366, 22.674], [4.284, 9.364, 21.139], [7.684, 10.0, 14.383], [1.62, 0.614, 22.249], [9.282, 5.898, 18.993], [0.156, 7.619, 20.853], [8.021, 4.19, 18.487], [5.72, 9.368, 22.661], [8.159, 5.872, 22.6], [1.443, 9.601, 18.559], [8.13, 7.616, 20.646], [9.278, 2.227, 18.983], [6.798, 9.135, 18.878], [5.398, 0.618, 20.846], [0.265, 5.813, 17.051], [5.337, 9.145, 17.48], [10.394, 2.802, 18.085], [1.15, 5.998, 15.169], [2.284, 4.757, 15.375], [4.564, 0.668, 12.538], [3.856, 7.655, 16.969], [4.041, 5.458, 13.388], [4.519, 7.444, 14.104], [8.783, 9.984, 13.155], [3.96, 2.308, 18.998], [3.778, 1.127, 13.964], [5.695, 5.263, 12.436], [6.689, 4.28, 16.866], [1.128, 1.954, 13.989], [2.66, 2.254, 13.981], [6.616, 1.758, 15.592], [1.007, 3.498, 13.465], [6.005, 8.621, 14.125]]}, "structure_after_r2SCAN": {"cell_angstrom": [10.5, 10.5, 28.0], "elements": "O O O O O Si Si O Si Si Si O Si Si O O O Si O Si Si O O Si Si Si O O O O O Si O O O O O O O O Si O O O Si O O O O O O O O Si O O O Si Si O Si Si Si O Si O Si O O O O O Hf O O O Hf O Hf O O O O O O O Hf O O O Hf Hf O O O O Hf O O O O O O Hf Hf O Hf O Hf O O Hf O O Hf Hf O O Hf O Hf O Hf O Hf O Hf O O Hf O Hf O O Hf O O O O O O O Hf Hf Be O Be Be O Sc O Be O O O O O Be O Be Sc", "tags": "10101100000011110010110100110001001100111010000101011100101101001011011021122222121211221221222121211111111222211122211221121112221212122121121111111111111111111", "positions_angstrom": [[8.32, 5.706, 12.417], [6.463, 9.793, 5.323], [10.471, 4.098, 12.566], [7.145, 3.904, 5.704], [3.308, 0.723, 16.388], [9.489, 0.757, 9.151], [5.062, 9.721, 6.161], [4.737, 3.018, 6.247], [2.286, 0.317, 6.241], [1.471, 7.931, 7.51], [6.609, 5.971, 8.596], [3.157, 4.156, 7.977], [1.69, 6.844, 11.326], [9.709, 5.211, 11.733], [1.319, 8.238, 9.052], [0.114, 6.54, 11.472], [5.326, 6.929, 8.222], [5.747, 4.28, 6.439], [2.455, 6.494, 12.723], [3.699, 2.698, 7.437], [1.43, 9.522, 10.054], [4.99, 9.65, 15.267], [3.79, 0.089, 5.605], [3.561, -0.11, 15.001], [8.681, 3.822, 6.272], [6.807, 9.943, 8.59], [10.444, 10.198, 9.954], [5.533, 9.813, 12.46], [4.597, 8.189, 6.051], [6.177, 4.528, 7.989], [0.676, 4.201, 8.616], [3.492, 1.605, 9.951], [8.748, 3.639, 7.892], [8.982, 10.395, 5.384], [1.865, 8.508, 11.292], [6.82, 5.975, 10.168], [1.889, 9.407, 6.952], [8.011, 6.479, 7.875], [9.816, 2.194, 9.811], [7.848, 0.578, 9.172], [2.163, 4.311, 9.278], [4.516, 2.015, 8.656], [2.525, 3.654, 13.692], [9.978, 0.842, 7.6], [9.97, 1.032, 5.984], [5.452, 10.163, 7.7], [8.366, 7.775, 5.561], [2.511, 2.946, 10.146], [2.732, 6.909, 7.257], [2.538, 0.221, 9.797], [0.962, 0.732, 5.376], [10.242, 9.951, 13.421], [4.347, 1.421, 11.271], [0.039, 0.679, 14.39], [9.45, 2.54, 5.625], [2.49, 1.681, 7.114], [6.616, 7.63, 12.156], [7.912, 9.303, 5.902], [6.673, 9.166, 11.459], [6.279, 9.129, 9.895], [9.066, 6.73, 6.616], [6.878, 6.03, 11.766], [4.341, 6.862, 6.912], [4.889, 5.607, 6.007], [7.848, 0.639, 15.138], [9.337, 5.275, 5.934], [9.741, 3.663, 9.152], [2.5, 9.272, 14.608], [0.046, 7.358, 6.946], [2.291, 5.683, 10.22], [9.231, 4.661, 10.288], [7.828, 9.237, 7.536], [9.352, 9.18, 20.85], [1.336, 5.733, 18.341], [4.109, 3.797, 16.947], [-0.035, 0.43, 20.571], [6.683, 7.429, 21.942], [5.532, 2.179, 22.381], [4.093, 2.178, 20.861], [2.724, 9.171, 22.323], [9.139, 9.206, 18.68], [0.28, 5.68, 22.387], [0.484, 0.191, 15.89], [5.532, 5.683, 22.381], [9.116, 1.494, 14.572], [9.56, 3.848, 17.038], [6.684, 3.93, 21.947], [2.723, 5.674, 22.335], [3.778, 9.188, 18.702], [-0.035, 3.928, 20.574], [9.349, 2.18, 20.853], [2.397, 7.523, 18.268], [2.687, 0.428, 20.376], [5.212, 3.928, 20.565], [2.724, 2.17, 22.34], [1.194, 7.654, 16.565], [9.351, 5.68, 20.85], [1.187, 2.209, 18.224], [0.28, 2.177, 22.39], [6.327, 7.424, 16.432], [6.676, 2.354, 18.426], [5.72, 0.376, 17.501], [6.567, 5.736, 18.414], [5.438, 2.288, 16.87], [2.548, 7.274, 14.824], [3.564, 5.412, 15.2], [10.255, 9.147, 16.966], [5.214, 7.426, 20.555], [4.095, 5.676, 20.86], [2.69, 7.416, 20.375], [7.971, 2.183, 22.319], [7.825, 7.326, 18.18], [8.147, 9.687, 11.672], [3.857, 5.728, 18.626], [1.432, 7.425, 21.96], [1.43, 3.925, 21.966], [7.94, 3.93, 20.362], [9.207, 7.36, 16.662], [5.107, 5.62, 16.942], [7.94, 0.434, 20.362], [6.681, 0.43, 21.944], [1.576, 4.047, 16.45], [2.407, 0.619, 18.273], [7.971, 9.18, 22.311], [2.557, 3.91, 18.196], [8.384, -0.018, 16.58], [7.552, 0.401, 18.384], [2.688, 3.917, 20.382], [0.281, 9.177, 22.388], [4.097, 9.176, 20.853], [7.693, 9.788, 14.222], [1.432, 0.426, 21.962], [9.107, 5.725, 18.71], [-0.032, 7.43, 20.566], [7.846, 4.036, 18.179], [5.532, 9.18, 22.374], [7.972, 5.683, 22.314], [1.281, 9.399, 18.32], [7.942, 7.427, 20.359], [9.108, 2.04, 18.699], [6.652, 8.95, 18.605], [5.21, 0.43, 20.559], [0.126, 5.628, 16.735], [5.187, 8.983, 17.25], [10.223, 2.616, 17.802], [1.05, 5.813, 14.901], [2.174, 4.595, 15.117], [4.616, 0.558, 12.44], [3.728, 7.489, 16.72], [4.022, 5.315, 13.21], [4.503, 7.239, 13.964], [8.794, 9.769, 13.017], [3.776, 2.105, 18.721], [3.747, 0.996, 13.784], [5.751, 5.11, 12.408], [6.534, 4.112, 16.55], [1.102, 1.78, 13.768], [2.633, 2.098, 13.748], [6.564, 1.58, 15.331], [0.991, 3.323, 13.254], [6.031, 8.354, 14.131]]}, "run_times": ["melt and quench of 2 cells with the learned potential PET-MAD, 64 runs (161 atoms): 1,920 to 4,810 s each on 4 vCPUs (AMD EPYC, Intel Xeon).", "r²SCAN relaxation, 128 runs (161 atoms): 111 to 1,269 s each on 16 vCPUs (AMD EPYC, Intel Xeon).", "HSE06 single point, 4 runs (161 atoms): 605 to 812 s each on 16 vCPUs (AMD EPYC, Intel Xeon)."]}